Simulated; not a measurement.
{"formula": "AlAs", "space_group": "F-43m", "property": "the band gap as a Kohn–Sham gap plus an explicit derivative discontinuity", "method": {"name": "the GLLB-SC potential, starting from the crystal as relaxed in r²SCAN", "program": "GPAW 26.7.0", "run_in": "GLLB-SC", "in_general": "Kuisma and colleagues' potential (2010) models exact exchange, and jumps when an electron is added. It runs self-consistently on the ground state's structure, in any antiferromagnetic order, without spin–orbit coupling. Against measured gaps (Tran and Blaha's list, 2017), at measured cells, ours err by 0.35 eV without bias for 29 common s–p semiconductors. They average 0.8 eV too high for 19 wide-gap insulators, and 0.9 too low for four copper(I) compounds. GPAW gives the levels and the discontinuity, and our own scripts find the band edges. Any check in JDFTx uses pseudopotentials from an atomic solver of our own, since it can't read GPAW's files."}, "structure": {"cell": {"a": 5.678}, "sites": [["Al", "4a", 0, 0, 0], ["As", "4c", 0.25, 0.25, 0.25]], "relaxed_in": "r²SCAN", "starting_structure": "a measured one from the Crystallography Open Database"}, "values": {"band_gap_in_GLLB-SC_in_eV": 2.52, "excess_of_the_least_direct_gap_over_the_band_gap_in_GLLB-SC_in_eV": 0.79}, "notes_on_the_results": {"notes": ["Band gap in GLLB-SC, by GPAW, on the structure that r²SCAN gave: 2.52 eV, indirect, from Γ to X. The least direct gap is 3.31 eV, at Γ.", "The Kohn–Sham levels lie 1.69 eV apart, and the derivative discontinuity raises the empty ones by 0.83 eV.", "Band gap in r²SCAN itself, by our DFT code in the ground state: 1.81 eV, indirect, from Γ to X."]}, "run_times": {"this_calculation": ["GPAW, GLLB-SC ground state and band-edge search (2 atoms, 6×6×6 k-mesh): 25 s on 16 vCPUs (AMD EPYC)."]}}